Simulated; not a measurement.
{"formula": "Sr2AlSbO6", "space_group": "Fm-3m", "property": "electric field gradients and quadrupole couplings", "method": {"name": "r²SCAN", "program": "dft", "known_error": "In our tests on 74 crystals, 83 quadrupole couplings of various elements lay typically 10% from the measured ones, and within 25% four times in five, though small ones can be far off."}, "notes": ["The gradients are for atoms at rest. Vzz is the tensor's principal value of largest size. A coupling is the size of eQVzz/h, for the isotope's tabulated quadrupole moment Q (Stone, IAEA, INDC(NDS)-0833, 2021).", "Spin–orbit coupling is left out, which can move the gradients at and beside Sb. In our tests it moved some heavy elements' by next to nothing, and Bi's in Bi₂Se₃ by over half.", "The remaining notes are on the crystal's structure and ground state.", "The gap in r²SCAN is typically 20 to 30% too narrow, by our tests."], "structure": {"cell": {"a": 7.771}, "sites": [["Sr", "8c", 0.25, 0.25, 0.25], ["Al", "4a", 0, 0, 0], ["Sb", "4b", 0.5, 0.5, 0.5], ["O", "24e", 0.2464, 0, 0]], "relaxed_in": "r²SCAN", "starting_structure": "a calculated one from the Open Quantum Materials Database"}, "values": {"sites": {"Sr": {"Vzz_1e21_V_per_m2": 0.0}, "Al": {"Vzz_1e21_V_per_m2": 0.0}, "Sb": {"Vzz_1e21_V_per_m2": 0.0}, "O": {"Vzz_1e21_V_per_m2": 9.32, "asymmetry": 0.0, "Vzz_axis": "along ⟨100⟩ (along its bonds to Al and Sb)", "isotope": "17O", "quadrupole_coupling_size_MHz": 5.77, "highest_NQR_line_MHz": 1.73}}}, "ground_state": {"method": "r²SCAN", "program": "dft", "energy_above_hull_meV_per_atom": 0, "magnetic_order": "none"}, "notes_on_the_results": {"notes": ["By Löwdin's projections, O's p orbital along the axis of Vzz holds 1.55 electrons, and the two across it 1.78 each on average. These counts move charge from anions to cations, so they compare only between sites with like neighbours, and to about 0.03 electron. They can explain a change of tens of percent in a gradient, but no smaller one."]}, "run_times": {"this_property": ["r²SCAN single point with electric field gradients (10 atoms, 7×7×7 k-mesh): 3 s on 4 vCPUs (AMD EPYC).", "r²SCAN single point (10 atoms, 7×7×7 k-mesh): 5 s on 4 vCPUs (Intel Xeon).", "Together these used 32 vCPU-seconds."]}}